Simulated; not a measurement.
{"formula": "Ba2MgWO6", "space_group": "Fm-3m", "property": "the gap, split-off energies, and Rashba and valley splittings of an insulator", "method": {"name": "a study of the band edges with spin–orbit coupling, starting from the crystal as relaxed in r²SCAN", "program": "dft", "settings": {"functional": "r2SCAN"}, "run_in": "r²SCAN with spin–orbit coupling", "as_run": ["The DFT code calculated the crystal again in r²SCAN with spin–orbit coupling, self-consistently and with no atom moved."], "in_general": "The DFT code finds the band edges self-consistently with spin–orbit coupling, on the ground state's structure. A Rashba or other linear coefficient is half the slope at which the spins' branches part, from where time reversal joins them. In r²SCAN, split-off energies lie typically 5% under the measurements in Carrier and Wei (arXiv:cond-mat/0403409). One giant Rashba splitting matches Sakano's photoemission (arXiv:1205.3005). The gaps are too narrow. The DFT code gives the levels and spins. Our own scripts take their differences and slopes, and take the crystal field out of a split-off energy by Hopfield's model."}, "notes": ["The DFT code calculated the crystal again in r²SCAN with spin–orbit coupling, self-consistently and with no atom moved.", "The crystal has an inversion, which with time reversal keeps every level twofold, so no band's spins are split."], "caution": "Some of these results are doubtful; see the notes after them.", "values": {"band_gap_with_spin–orbit_coupling_in_r²SCAN_in_eV": 3.3, "split-off_energy_of_the_valence_edge_in_r²SCAN_in_eV": null, "spin_splitting_at_the_valence_edge_in_r²SCAN_in_meV": 0, "linear_coefficient_of_the_valence_edge's_spin_splitting_in_r²SCAN_in_eV_Å": 0, "share_of_Rashba's_pattern_in_the_valence_edge's_spins_in_r²SCAN_in_%": 0, "share_of_the_valence_edge's_spins_on_one_axis_in_r²SCAN_in_%": null, "overall_share_of_the_valence_edge's_spins_on_one_axis_in_r²SCAN_in_%": null, "split-off_energy_of_the_conduction_edge_in_r²SCAN_in_eV": null, "spin_splitting_at_the_conduction_edge_in_r²SCAN_in_meV": 0, "linear_coefficient_of_the_conduction_edge's_spin_splitting_in_r²SCAN_in_eV_Å": 0, "share_of_Rashba's_pattern_in_the_conduction_edge's_spins_in_r²SCAN_in_%": 0, "share_of_the_conduction_edge's_spins_on_one_axis_in_r²SCAN_in_%": null, "overall_share_of_the_conduction_edge's_spins_on_one_axis_in_r²SCAN_in_%": null, "valley_splitting_of_the_valence_edge_in_r²SCAN_in_meV": 0}, "structure": {"cell": {"a": 8.113}, "sites": [["Ba", "8c", 0.25, 0.25, 0.25], ["Mg", "4a", 0, 0, 0], ["W", "4b", 0.5, 0.5, 0.5], ["O", "24e", 0.262, 0, 0]], "relaxed_in": "r²SCAN", "starting_structure": "a measured one from the Crystallography Open Database"}, "notes_on_the_results": {"notes": ["Band gap with the coupling: 3.30 eV, indirect, from Γ to X, against 3.33 eV without it. At the conduction edge's k-point the direct gap is only 55 meV wider.", "Without the coupling, the valence edge at Γ is a threefold level. With it, the second pair of levels there lies under 1 meV lower than the first, and the third 18 meV lower. The closest fit to one threefold level has a split-off energy of 18 meV. That doesn't count as a value, since without the coupling another level lies 304 meV lower, and the coupling here may be strong enough to mingle the two.", "Without the coupling, the conduction edge isn't a threefold level that lies clear of the other bands, so it gets no split-off energy."]}, "run_times": {"this_calculation": ["r²SCAN+SOC single point with band energies (10 atoms, 4×4×4 k-mesh, with a search for the band edges over many further k-points): 14 s on 16 vCPUs (AMD EPYC)."]}}